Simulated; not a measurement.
{"formula": "K2FePu3O12", "space_group": "C2/m", "property": "magnetic ground state among collinear orders", "method": {"name": "r²SCAN", "program": "dft", "known_error": "On compounds of Ce, Yb and the actinides in our tests, it told rightly whether a magnet has a net moment or is an antiferromagnet in 29 of 41, and gave moments to 30 of 43 that have no magnetic order."}, "notes": ["The moments are spins alone, and a site's is that within a sphere whose radius is about 0.4 of its atom's shortest bond.", "A label such as Pu1 counts that element's sites, in the structure's order.", "The values with spin–orbit coupling rest on a further run, with no atom moved and the spins started along c. All the others leave it out. A small change in an actinide's spin doesn't show that the coupling matters little.", "A partly filled 5f shell has several states in r²SCAN, and a calculation can end in one that is up to 0.1 eV per atom above the lowest, with another gap and another ranking of the magnetic orders. An order of the 5f electrons can distort a crystal far more here than it really does: in our tests it strained a cubic one by 3.5%.", "The moments on plutonium are the spins alone, without the orbital moment, which opposes the spin and is usually as large or larger. The real moments on plutonium, and their order, may be quite different, or they may vanish.", "r²SCAN puts the filled 5f levels of plutonium too high and the empty ones too low, so the real gap may be much wider than r²SCAN's, as it was by 1.5 to 2 eV in our tests of three dioxides.", "With spin–orbit coupling a gap in r²SCAN is usually too narrow, so it needn't be nearer the real one than the gap without."], "caution": "Some of these results are doubtful; see the notes after them.", "structure": {"cell": {"a": 12.44, "b": 7.781, "c": 7.427, "beta": 121.15}, "sites": [["K", "4i", 0.3191, 0, 0.4993], ["Fe", "2a", 0, 0, 0], ["Pu", "2c", 0, 0, 0.5], ["Pu", "4e", 0.25, 0.25, 0], ["O", "4i", 0.0539, 0, 0.2905], ["O", "4i", 0.3228, 0, 0.0808], ["O", "8j", 0.1283, 0.1823, 0.6615], ["O", "8j", 0.1293, 0.1824, 0.0665]], "relaxed_in": "r²SCAN", "starting_structure": "a calculated one from the Alexandria database"}, "values": {"magnetic_order": "ferromagnetic", "kind_of_order_is_decided_in_this_method": true, "net_moment_μB_per_formula_unit": 10.0, "magnetisation_T": 0.38, "site_moments_μB": {"Fe": 3.69, "Pu1": 1.38, "Pu2": 1.97, "O4": -0.06, "O3": -0.08, "O2": -0.12}, "with_spin_orbit": {"sizes_of_spin_moments_μB": {"Fe": 3.69, "Pu": {"from": 1.26, "to": 1.82}}, "net_spin_moment_μB_per_formula_unit": 9.7}, "without_it_on_the_same_k_points": {"sizes_of_spin_moments_μB": {"Fe": 3.69, "Pu": {"from": 1.38, "to": 1.97}}, "net_spin_moment_μB_per_formula_unit": 10.0}}, "ground_state": {"method": "r²SCAN", "program": "dft", "energy_above_hull_meV_per_atom": 110}, "notes_on_the_results": {"notes": ["By their coarse meshes of k-points, the list's energies can be several meV off.", "The runs in the list of orders had another structure, spin state or filling of the orbitals than the ground state, so their energies don't measure the coupling of its spins.", "The crystal's relaxation began in space group R-3m with 18 atoms in the primitive cell, and didn't keep that symmetry.", "The pairs that O bridges at over 140° are Fe–O–Pu at 3.67 Å (141°) and 3.71 Å (146°).", "This is the lowest state found from 11 collinear starts. The list's distances and energies, per Fe or Pu atom, are from rougher runs with fewer k-points, on one structure from earlier in the search, far from the final one. With the two compared states relaxed and with the full k-points, the best other state lies 13.5 meV per Fe or Pu atom higher. The list leaves out further states, from +67 up. In the list, the states at 0, +51 and +99 are metals.", "Parallel spins gain 72 meV per Fe or Pu atom by a distortion that changes the crystal's symmetry, to which an opposed order led, and the comparison allows for that. Much of that gain may come from another filling of the f orbitals, and not from the atoms' moves."]}}